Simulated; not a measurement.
{"formula": "Ca2MnTiO6", "space_group": "I4/m", "property": "effective masses", "method": {"name": "r²SCAN+U without spin–orbit coupling or phonons, as the bare bands' conductivity masses, averaged over each edge's carriers at 300 K", "program": "The DFT code and BoltzTraP2 26.3.1", "known_error": "We have no test on magnets, whose masses depend strongly on the functional and the U."}, "notes": ["A carrier's mass is the harmonic mean over directions.", "The distance to the next band is the least at one k-point, among the states within 0.1 eV of the edge.", "The moments are held in their order, which a real crystal may have lost at 300 K. Another order, even of nearly the same energy, can halve or double a heavy mass.", "Values are capped at 50 mₑ. A heavier mass is only rough, and the interpolation's noise can make it far too light.", "These masses can depend strongly on the U, and with the same U two codes differed by a quarter in one of our tests. Real carriers in such a crystal may hop as small polarons, which are left out.", "The remaining notes are on the crystal's structure and ground state.", "A real form can lie above another if it is made at high pressure or temperature. DFT can also misrank two forms, as r²SCAN puts rutile above anatase, and hcp Co above bcc.", "In our tests on oxides, the gap in r²SCAN with a U missed measured ones by 0.5 eV on average, and was about as often too wide as too narrow.", "r²SCAN+U can choose the wrong magnetic order, or give one to a crystal that really has none."], "caution": "The crystal's structure or ground state is in some doubt; see the notes after the results.", "values": {"electron_mass_mₑ": 0.52, "electron_masses_by_direction_mₑ": {"in the ab plane": 0.35, "along c": "over 50"}, "electron_density_of_states_mass_mₑ": 1.5, "effective_density_of_conduction_states_at_300_K_per_cm3": 4.5e+19, "distance_to_the_next_conduction_band_of_its_spin_eV": 0.38, "hole_mass_mₑ": 2.0, "hole_masses_by_direction_mₑ": {"in the ab plane": 3.2, "along c": 1.1}, "hole_density_of_states_mass_mₑ": 6.9, "effective_density_of_valence_states_at_300_K_per_cm3": 4.6e+20, "distance_to_the_next_valence_band_of_its_spin_eV": 0.0}, "structure": {"cell": {"a": 5.294, "c": 7.662}, "sites": [["Ca", "4d", 0, 0.5, 0.25], ["Mn", "2a", 0, 0, 0], ["Ti", "2b", 0, 0, 0.5], ["O", "4e", 0, 0, 0.2463], ["O", "8h", 0.1928, 0.2999, 0]], "relaxed_in": "r²SCAN+U (U = 1.7 eV on Mn and 1.4 eV on Ti)", "starting_structure": "a calculated one from the Open Quantum Materials Database"}, "ground_state": {"method": "r²SCAN+U", "program": "dft", "energy_above_hull_meV_per_atom": 13, "magnetic_order": "antiferromagnetic"}, "notes_on_the_results": {"notes": ["Electrons: 0.35 mₑ in the ab plane and over 370 along c, with a harmonic mean of 0.52. Their density-of-states mass, with all bands and valleys, is 1.47 mₑ. At the edge's own wavevector, the next band of its spin lies 0.45 eV higher. Among the states within 0.1 eV of the edge, that vertical distance falls to about 0.38 eV.", "Two bands of one spin meet at the valence top, to within 5 meV.", "The magnetic cell is twice as large as the crystal's primitive cell. That folds the bands, so the next band can be the same one, brought from another wavevector.", "The remaining notes are on the crystal's structure and ground state.", "The crystal lies 13 meV per atom above another structure of this formula, one from the Materials Project in space group P2_1/c."]}, "run_times": {"this_property": ["r²SCAN+U single point with band energies, 7 runs (20 atoms, 200 k-points, spin-polarised): from 11 s (bands at 1 k-point) to 63 s (bands at 320 k-points) on 16 vCPUs (AMD EPYC), summing to 3.7 min.", "BoltzTraP2, band interpolation and Boltzmann transport (20 atoms, 20 bands, 752 irreducible k-points): 34 s on 4 vCPUs (AMD EPYC).", "Together these used 62 vCPU-minutes."]}}